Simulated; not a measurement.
{"formula": "EuCo2(AsO4)2", "space_group": "R-3", "property": "orbital make-up of the electronic states", "method": {"name": "r²SCAN+U (U = 2.3 eV on Co), with Löwdin's projections of the states", "program": "our DFT code", "known_error": "In our tests on eleven compounds of Cr to Ni, VASP's U, which acts on other orbitals than our DFT code's, gave the d states 1 to 9 points more of the valence edge, in one made the lowest empty state another band's, and moved the d states' centre up by up to 0.4 eV and the anion's p down by up to 0.6 in the five where those were compared, while another choice of orbitals often changes a share by 10 to 60% of itself."}, "notes": ["Our DFT code projects the states on free atoms' orbitals, made orthogonal by Löwdin's method, and our own script averages over energy, so counts and shares are approximate.", "A shell's centre is the mean energy of the middle 80% of its filled states, over all its element's atoms, and its marks are the means around their 10% and 90% points. Its count includes its share of the bonds, so a formally empty shell has one too.", "What a shell has below the lowest energy that is counted, as in the 2s bands of N, O and F, is left out, so its count can be short.", "Energies are from the Fermi level, and states are counted down to −12 eV, or −17 for As 4s. A shell may have gaps between its marks, so its centre is a mean and needn't be a level. Weight in a distant band can pull a mark far out, and the centre too.", "The U lowers the filled states of the shell that it acts on and raises the empty ones, so these figures depend on its size.", "Densities of states are of both spins, and are converged to about 5%, except beside narrow peaks and in dips. Those at the Fermi level are averaged over about 0.1 eV, so beside a steep edge they take in its tail.", "Most metals' empty p shells aren't projected on, so their neighbours' counts and shares take in part of that weight.", "The d shell of Eu is wide enough to take in part of the neighbours' states, so its weight in the filled states and at the Fermi level can be too high.", "These states are calculated without spin–orbit coupling, which would split Eu 4f.", "The remaining notes are on the crystal's structure and ground state.", "r²SCAN can make the volume of a compound of divalent Eu 5% too small.", "Going by its formulas, the lowest mixture of competing phases holds more trivalent Eu than the crystal does. r²SCAN binds that ion too weakly, and so puts the crystal too low against that mixture, by up to about 50 meV per atom.", "r²SCAN+U can choose the wrong magnetic order, or give one to a crystal that really has none."], "caution": "Some of these results are doubtful; see the notes after them.", "structure": {"cell": {"a": 4.996, "c": 21.935}, "sites": [["Eu", "3a", 0, 0, 0], ["Co", "6c", 0, 0, 0.1725], ["As", "6c", 0, 0, 0.4195], ["O", "6c", 0, 0, 0.344], ["O", "18f", 0.0012, 0.3524, 0.7775]], "relaxed_in": "r²SCAN+U (U = 2.3 eV on Co)", "starting_structure": "a calculated one from the Open Quantum Materials Database"}, "values": {"filled_shells": {"Eu 5d": {"electrons_per_atom": 0.6, "centre_eV": -6.15, "lower_mark_eV": -8.9, "upper_mark_eV": -4.3}, "Eu 4f": {"electrons_per_atom": 6.9, "centre_eV": -0.1, "lower_mark_eV": -0.1, "upper_mark_eV": 0.0}, "Co 3d": {"electrons_per_atom": 7.1, "centre_eV": -5.52, "lower_mark_eV": -8.3, "upper_mark_eV": -3.4}, "As 4s": {"electrons_per_atom": 0.5, "centre_eV": -12.36, "lower_mark_eV": -12.7, "upper_mark_eV": -9.5}, "As 4p": {"electrons_per_atom": 1.2, "centre_eV": -8.57, "lower_mark_eV": -9.9, "upper_mark_eV": -5.8}, "O 2p": {"electrons_per_atom": 4.8, "centre_eV": -6.24, "lower_mark_eV": -9.1, "upper_mark_eV": -4.1}}, "states_at_the_fermi_level_per_eV_per_atom": 0.12, "mean_states_per_eV_per_atom_in_ranges_from_the_fermi_level": {"−1.5 to 0 eV": 0.35, "−0.3 to 0 eV": 1.77, "0 to 0.3 eV": 0.12, "0 to 1.5 eV": 0.23}, "shares_at_the_fermi_level_percent": {"Eu 4f": 98, "O 2p": 1}, "states_at_the_fermi_level_per_eV_per_atom_of_its_element": {"Eu 5d": 0.001, "Eu 4f": 1.54, "Co 3d": 0.003, "As 4s": 0.0, "As 4p": 0.0, "O 2p": 0.001}}, "ground_state": {"method": "r²SCAN+U", "program": "our DFT code", "energy_above_hull_meV_per_atom": 62, "magnetic_order": "ferrimagnetic", "kind_of_order_is_decided_in_this_method": false}, "notes_on_the_results": {"notes": ["Averaged over about 0.1 eV, the curve that gives the ranges' means has 1.243 at its own Fermi level, so the figures at the Fermi level depend much on how the states are smeared and sampled.", "Within 1.5 eV of the Fermi level the density of states, per eV and atom and averaged over about 0.1 eV, is highest (2.69) at −0.10 eV. It stays above half of that from −0.18 to −0.03 eV. Unaveraged, it is under 0.002, as in a gap or a very light band, from about −2.96 to −0.16 eV.", "The remaining notes are on the crystal's structure and ground state.", "Another structure of this formula, one built by analogy in space group P-1, lies 25 meV per atom below the crystal.", "The magnetic order is undecided, since the lowest states are too close to rank with confidence.", "The Co ions lie on a symmetry axis and, by a rough count from the net moment, may have their d level partly filled. Uniform strains that split it led to no clearly lower state, but no run started from a Jahn–Teller distortion that alternates from ion to ion. So r²SCAN+U could have missed a gap that needs such a distortion, or an order of the orbitals or charges.", "The electrons with a U may settle in several states, and this is the lowest that a search found in this cell.", "r²SCAN puts europium's filled 4f states too high, which often closes a gap, and then makes its magnetic order unreliable. In that functional the crystal's electrons nearly fill whole bands, so the real one may well be a semiconductor."]}, "run_times": {"this_property": ["Our DFT code, r²SCAN+U single point with density of states (13 atoms, 9×9×9 k-mesh, 16×16×16 k-mesh for the density of states, spin-polarised): 3.6 min on 16 vCPUs (Intel Xeon)."]}}